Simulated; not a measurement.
{"formula": "RbHoSe4", "space_group": "P4/nbm", "property": "relaxed structure and formation energy", "method": {"name": "r²SCAN+rVV10", "program": "our DFT code"}, "notes": ["A learned potential took the relaxation's first steps, and DFT finished it. No distortion of lower symmetry was looked for, except any that an order of spins or orbitals brings, so the crystal may be unstable against one.", "The hull is built from a list of measured and predicted phases of these elements, in the same method. Most of those were relaxed by a learned potential and then loosely by DFT, which in a few left the potential's cell as it was.", "The formation energy is relative to bcc Rb, hcp Ho (taken without spin, though weak 5d moments would lower that metal by about 20 meV per atom in r²SCAN with 4f frozen) and trigonal Se.", "Our list of phases has no other structure of this formula, so none was compared.", "Ho is calculated as trivalent, with its 4f electrons held in the core, so their moment and levels are left out. Its PAW file is pslibrary's, regenerated with an added f projector that was set by agreement with VASP.", "Holding 4f in the core leaves false steps in formation energy from one lanthanide to the next. The energy above the hull mostly cancels these steps. A frozen 4f shell overstates the lanthanides' contraction. In our r²SCAN tests against measured cells, insulators' volumes were typically 2% too large with Pr or Nd and 1 to 2% too small with Dy to Tm, against 0.5% too large with Y, La or Lu."], "caution": "Some of these results are doubtful; see the notes after them.", "structure": {"origin_choice": 2, "cell": {"a": 6.227, "c": 8.477}, "sites": [["Rb", "2a", 0.25, 0.25, 0], ["Ho", "2b", 0.25, 0.25, 0.5], ["Se", "8m", 0.1136, 0.8864, 0.3005]], "relaxed_in": "r²SCAN+rVV10", "before_relaxation": {"source": "a calculated one, made by putting other elements into a structure from the Materials Project or the Crystallography Open Database and relaxing it with the learned potential PET-OMat", "space_group": "P4/nbm", "origin_choice": 2, "cell": {"a": 6.285, "c": 8.687}, "sites": [["Rb", "2a", 0.25, 0.25, 0], ["Ho", "2b", 0.25, 0.25, 0.5], ["Se", "8m", 0.1129, 0.8871, 0.3033]]}}, "values": {"formation_energy_eV_per_atom": -1.366, "energy_above_hull_meV_per_atom": 0, "band_gap_eV": 0.72, "gap_is_direct": false, "least_direct_gap_eV": 1.59, "density_g_per_cm3": 5.72, "volume_Å3_per_atom": 27.39, "magnetic_order_without_4f_moments": "none", "dimensions_of_bonding": 3, "is_polar": false, "nearest_neighbours_Å": {"Se–Se": 2.4, "Ho–Se": 2.95, "Rb–Se": 3.51}, "neighbours": {"Rb": "8 Se at 3.51 Å", "Ho": "8 Se at 2.95 Å [HoSe₈ square antiprism]", "Se": "1 Se at 2.40 Å, 2 Ho at 2.95 Å and 2 Rb at 3.51 Å"}, "lowest_mixture_of_other_formulas": [{"formula": "RbHoSe2", "space_group": "R-3m", "share_of_atoms": 0.667, "formation_energy_eV_per_atom": -2.038, "structure_is_from": "the Materials Project"}, {"formula": "Se", "share_of_atoms": 0.333}], "energy_above_that_mixture_meV_per_atom": -8}, "notes_on_the_results": {"notes": ["Through its 8 Se, Ho shares edges with 4 Ho. That count leaves out Rb.", "The relaxed crystal is itself among the listed phases, one from Alexandria.", "No moments survive from a start with parallel spins.", "The band gap is indirect, from Γ to a point near k = (0.28, 0.28, 0.01). The least direct gap lies at Γ. Here k is in the reciprocal axes of the conventional cell.", "At its size, the gap in r²SCAN+rVV10 is typically 20 to 40% too narrow, by our tests, and can be under half the real one."], "on_the_method": {"known_error": "On compounds with a large volume per atom in our tests, it missed measured formation enthalpies by 0.06 eV per atom and volumes by 1.7% on average. Its competing phases and elements may have used any of our builds. Put on one zero, their energies agreed within 0.13 meV per atom in nine of ten, but about one magnetic run in fifty ended in another state."}}, "run_times": {"relaxation_and_ground_state": ["The learned potential PET-OMat, first guess at the structure, which DFT may not use (12 atoms): 9 s on 4 vCPUs (AMD EPYC).", "Our DFT code, r²SCAN+rVV10 single point, 3 runs (12 atoms): from 16 s (108 k-points) to 28 s (256 k-points) on 4 vCPUs (Intel Xeon), summing to 63 s.", "Our DFT code, r²SCAN+rVV10 relaxation (12 atoms, 64 k-points, 6 steps): 9 s on 16 vCPUs (Intel Xeon).", "Our DFT code, r²SCAN+rVV10 single point with band energies (12 atoms, 64 k-points, bands at 62 k-points): 10 s on 16 vCPUs (Intel Xeon).", "Our DFT code, r²SCAN+rVV10 single point with band energies, 2 runs (12 atoms, 64 k-points): 17 s (bands at 14 k-points) and 24 s (bands at 11 k-points) on 4 vCPUs (Intel Xeon).", "Together these used 13 vCPU-minutes."]}}